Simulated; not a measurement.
{"formula": "CsRbPuO3", "space_group": "C2/c", "property": "relaxed structure and formation energy", "method": {"name": "r²SCAN+U (U = 1 eV on Pu)", "program": "dft", "known_error": "On 18 oxides and halides of Np and Pu in our tests, each left out of the fit of its elements' energies, it missed measured formation enthalpies by 0.04 eV per atom on average, but, partly against estimated enthalpies, it put some halides 0.05 to 0.27 too low."}, "notes": ["A learned potential took the relaxation's first steps, and DFT finished it. No distortion of lower symmetry was looked for, except any that an order of spins or orbitals brings, so the crystal may be unstable against one.", "The values with spin–orbit coupling rest on a further run, with no atom moved and the spins started along c. All the others leave it out.", "The hull is built from a list of measured and predicted phases of these elements, in the same method. Most of those were relaxed by a learned potential and then loosely by DFT, which in a few left the potential's cell as it was.", "The energies of the metals with a U, and of O₂, F₂ and Cl₂, each have a shift that is fitted to measured formation enthalpies.", "The density takes Pu's mass number as 244.", "A label such as O1 counts that element's sites, in the structure's order.", "The formation energy is relative to bcc Cs, bcc Rb, Pu's fitted energy and O₂'s fitted energy.", "Our list of phases has no other structure of this formula, so none was compared.", "The moments on plutonium are the spins alone, without the orbital moment, which opposes the spin and is usually as large or larger. The real moments on plutonium, and their order, may be quite different, or they may vanish.", "Plutonium has no stable isotope, so this crystal is radioactive.", "The formation energy isn't corrected for spin–orbit coupling.", "In our tests on NpO₂ and PuO₂, the gap in r²SCAN+U was 0.9 to 1.4 eV too narrow (against the measured gaps in McCleskey et al., J. Appl. Phys. 113, 013515, 2013).", "r²SCAN+U can choose the wrong magnetic order, or give one to a crystal that really has none."], "caution": "Some of these results are doubtful; see the notes after them.", "values": {"formation_energy_eV_per_atom": -2.413, "energy_above_hull_meV_per_atom": 78, "band_gap_eV": 1.58, "gap_is_direct": false, "least_direct_gap_eV": 1.61, "density_g_per_cm3": 5.79, "volume_Å3_per_atom": 24.4, "magnetic_order": "ferromagnetic", "kind_of_order_is_decided_in_this_method": false, "net_moment_μB_per_formula_unit": 4.0, "band_gap_with_spin_orbit_eV": 1.56, "dimensions_of_bonding": 3, "is_polar": false, "nearest_neighbours_Å": {"Pu–O": 2.06, "Cs–O": 2.84, "Rb–O": 3.08}, "neighbours": {"Cs": "5 O (1 at 2.84, 2 at 2.97 and 2 at 3.06 Å)", "Rb": "6 O (2 at 3.08, 2 at 3.15 and 2 at 3.61 Å) [2 more O at 4.13 Å]", "Pu": "5 O (1 at 2.06, 2 at 2.18 and 2 at 2.25 Å) [distorted PuO₅ trigonal bipyramid]", "O1": "1 Pu at 2.06 Å, 1 Cs at 2.84 Å and 4 Rb (2 at 3.08 and 2 at 3.61 Å)", "O2": "2 Pu at 2.18 and 2.25 Å (103° apart), 2 Cs at 2.97 and 3.06 Å and 1 Rb at 3.15 Å"}, "shortest_distances_of_other_pairs_Å": {"Pu–Pu": 3.47, "Rb–Pu": 3.86, "Cs–Cs": 3.96, "Cs–Rb": 3.97}, "lowest_mixture_of_other_formulas": [{"formula": "Cs2PuO3", "space_group": "Cmc2_1", "share_of_atoms": 0.5, "formation_energy_eV_per_atom": -2.47, "structure_is_by_analogy": true}, {"formula": "Rb2PuO3", "space_group": "C2/m", "share_of_atoms": 0.5, "formation_energy_eV_per_atom": -2.512, "structure_is_by_analogy": true}], "energy_above_that_mixture_meV_per_atom": 78}, "structure": {"cell": {"a": 6.968, "b": 13.938, "c": 6.14, "beta": 100.84}, "sites": [["Cs", "4e", 0, 0.09, 0.25], ["Rb", "4e", 0, 0.726, 0.25], ["Pu", "4e", 0, 0.442, 0.25], ["O", "4e", 0, 0.2939, 0.25], ["O", "8f", 0.1802, 0.4625, 0.9863]], "relaxed_in": "r²SCAN+U (U = 1 eV on Pu)", "before_relaxation": {"source": "a calculated one from the Alexandria database", "space_group": "C2/c", "cell": {"a": 7.04, "b": 14.014, "c": 6.137, "beta": 100.08}, "sites": [["Cs", "4e", 0, 0.0915, 0.25], ["Rb", "4e", 0, 0.7256, 0.25], ["Pu", "4e", 0, 0.4443, 0.25], ["O", "4e", 0, 0.2966, 0.25], ["O", "8f", 0.176, 0.4599, 0.9878]]}}, "notes_on_the_results": {"notes": ["Another state ties with parallel spins, which are shown by convention.", "Through its 5 O, Pu shares edges with 2 Pu. That count leaves out Cs and Rb.", "The magnetic order is undecided, since the lowest states are too close to rank with confidence.", "Occupations of the f shells' natural orbitals, out of 1 for each spin, with U = 1 eV on Pu: Pu, majority 0.99, 0.98 × 2, 0.96, 0.18, 0.17, 0.14 and minority 0.12, 0.10 × 2, 0.05 × 2, 0.03, 0.02. These 5f orbitals are found without spin–orbit coupling, which would mix them, so the real states are combinations of them.", "The electrons with a U may settle in several states, and this is the lowest that a search found in this cell.", "The band gap is indirect, from the zone-boundary point k = (0, 1, 0) to the zone-boundary point k = (0.5, 0.5, 0). Both edges of the gap belong to the majority spin. The least direct gap within one spin lies at the zone-boundary point k = (0.5, 0.5, 0). Here k is in the reciprocal axes of the conventional cell."]}, "run_times": {"relaxation_and_ground_state": ["The learned potential PET-OMat, first guess at the structure, which DFT may not use (12 atoms): 8 s on 4 vCPUs (Intel Xeon).", "r²SCAN+U single point, 12 runs (spin-polarised): from 28 s (12 atoms, 3×3×3 k-mesh, light settings) to 89 s (12 atoms, 36 k-points) on 4 vCPUs (Intel Xeon), summing to 8.9 min.", "r²SCAN+U single point, 9 runs (spin-polarised): from 16 s (24 atoms, 12 k-points, light settings) to 2.1 min (24 atoms, 80 k-points) on 16 vCPUs (Intel Xeon), summing to 6.8 min.", "r²SCAN+U search for the lowest filling of the orbitals, 2 runs (12 atoms, 12 k-points, spin-polarised, light settings): 28 to 32 s each on 4 vCPUs (Intel Xeon).", "r²SCAN+U relaxation (12 atoms, 36 k-points, spin-polarised, 9 steps): 2.5 min on 16 vCPUs (Intel Xeon).", "r²SCAN+U single point with band energies, 2 runs (12 atoms, 160 k-points, spin-polarised): 52 s (bands at 29 k-points) and 78 s (bands at 80 k-points) on 16 vCPUs (Intel Xeon).", "r²SCAN+U single point with band energies (12 atoms, 24 k-points, bands at 17 k-points, spin-polarised): 73 s on 4 vCPUs (Intel Xeon).", "r²SCAN+U+SOC single point with band energies (12 atoms, 24 k-points, bands at 17 k-points): 2.5 min on 16 vCPUs (Intel Xeon).", "Together these used 4.5 vCPU-hours."]}}